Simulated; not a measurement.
{"formula": "GaSiSe", "space_group": "R-3m", "property": "band gap", "method": {"name": "HSE06, without phonons or spin–orbit coupling, but for the values that name the coupling", "program": "dft", "known_error": "In our tests on 150 semiconductors to which it gave 1 to 4 eV, HSE06 missed the measured gap by 0.3 eV on average, and was up to about 1 eV too narrow in ionic ones."}, "notes": ["Coordinates of k are in the reciprocal axes of the conventional cell."], "values": {"band_gap_eV": 1.56, "gap_type": "direct", "valence_top_at": "zone-boundary point k = (0, 0, 1.5)", "conduction_bottom_at": "zone-boundary point k = (0, 0, 1.5)", "least_direct_gap_eV": 1.56, "band_gap_with_spin_orbit_eV": 1.55}, "structure": {"cell": {"a": 3.801, "c": 33.32}, "sites": [["Ga", "6c", 0, 0, 0.2503], ["Si", "6c", 0, 0, 0.1785], ["Se", "6c", 0, 0, 0.3825]], "relaxed_in": "r²SCAN+rVV10", "starting_structure": "a calculated one, made by putting other elements into a structure from the Materials Project or the Crystallography Open Database and relaxing it with the learned potential PET-OMat"}, "ground_state": {"method": "r²SCAN+rVV10", "program": "dft", "energy_above_hull_meV_per_atom": 4, "band_gap_eV": 1.15, "magnetic_order": "none"}, "notes_on_the_results": {"notes": ["The gap with spin–orbit coupling is HSE06's, less the 0.01 eV that the coupling takes from the gap in r²SCAN on this structure."]}, "run_times": {"this_property": ["HSE06 single point with band energies (6 atoms, 98 k-points, bands at 3 k-points): 18 s on 16 vCPUs (AMD EPYC).", "r²SCAN single point, 2 runs (6 atoms): 6 s (100 k-points) and 6 s (338 k-points) on 4 vCPUs (AMD EPYC).", "r²SCAN single point with band energies, 3 runs (6 atoms, 100 k-points): from 5 s (bands at 21 k-points) to 6 s (bands at 59 k-points) on 4 vCPUs (AMD EPYC), summing to 16 s.", "r²SCAN+SOC single point with band energies (6 atoms, 100 k-points, with a search for the band edges over many further k-points): 8 s on 16 vCPUs (AMD EPYC).", "Together these used 8.8 vCPU-minutes.", "Of these, the runs added for a study of the band edges with spin–orbit coupling (methods run: r²SCAN, r²SCAN+SOC) used 4.0 vCPU-minutes.", "A calculation may also rest on runs that weren't added for it."]}}